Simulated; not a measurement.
{"series": "surface segregation, as the crystal changes (dopant: B; its sublattice: cation sites; face: (10-10); cover: none)", "what_changes": "the crystal", "about": "These values are gathered from the members' own records, and the series may have further members that aren't given here. A pair of members is compared in the methods that have both. The methods disagree on it if two put it in opposite orders, each by more than any stated margin, and it's otherwise too close to tell if one is within that margin. Signs are counted likewise. A percentage is null where the mean size is within the margin. Agreement between methods doesn't show that they're right.", "quantities": [{"quantity": "the segregation energy from a deep layer to the lowest site in the outermost layer of the atoms that it replaces, with any cover left in place, in eV", "methods_and_checks": ["Plane-wave PAW DFT on slabs in the DFT code, with no zero-point terms. The structures were relaxed with r²SCAN+rVV10, and any other method is a single point on those. This sort of step missed our check against measurements. Against 6 measured segregation enthalpies on Si(001) and Ge(001), r²SCAN+rVV10 was off by 0.29 eV on average (53% of their mean size), and too low in 4. On the same structures the error was 0.30 eV (53%) in HSE06-D3(BJ), 0.26 eV (47%) in rev-vdW-DF2, 0.28 eV (51%) in RPBE. Of 9 differences over 0.3 eV between those cases, r²SCAN+rVV10 had the right sign in 8, and was off by 0.39 eV (72%) on average. The references are all one laboratory's, from growth that may not have reached equilibrium, and no compound was checked. RPBE has no dispersion term, so can put a state that dispersion binds, as it does a large adsorbed molecule, far too high. The methods' agreement is therefore also counted without it. "], "members": [{"member": "AlN", "r²SCAN+rVV10": -2.25, "HSE06-D3(BJ)": -2.3, "rev-vdW-DF2": -2.11, "RPBE": -2.2, "ωB97M-V": -2.25}, {"member": "GaN", "r²SCAN+rVV10": -1.85, "HSE06-D3(BJ)": -1.93, "rev-vdW-DF2": -1.71, "RPBE": -1.8, "ωB97M-V": -1.92}, {"member": "InN", "r²SCAN+rVV10": -2.55, "HSE06-D3(BJ)": -2.64, "rev-vdW-DF2": -2.33, "RPBE": -2.52}], "agreement": {"margin": 0.03, "all methods but RPBE": {"on_each_member's_sign": {"agree": 3, "disagree": 0}, "on_each_pair's_order": {"agree": 3, "disagree": 0}}, "all methods": {"on_each_member's_sign": {"agree": 3, "disagree": 0}, "on_each_pair's_order": {"agree": 3, "disagree": 0}}, "HSE06-D3(BJ) against r²SCAN+rVV10": {"on_each_member's_sign": {"agree": 3, "disagree": 0}, "on_each_pair's_order": {"agree": 3, "disagree": 0}, "mean_difference": -0.0733, "mean_absolute_difference_as_percent_of_the_mean_size": 3.3, "mean_absolute_difference_in_changes_between_members_as_percent_of_their_mean_size": 5.7}, "rev-vdW-DF2 against r²SCAN+rVV10": {"on_each_member's_sign": {"agree": 3, "disagree": 0}, "on_each_pair's_order": {"agree": 3, "disagree": 0}, "mean_difference": 0.167, "mean_absolute_difference_as_percent_of_the_mean_size": 7.5, "mean_absolute_difference_in_changes_between_members_as_percent_of_their_mean_size": 11.4}, "ωB97M-V against r²SCAN+rVV10": {"on_each_member's_sign": {"agree": 2, "disagree": 0}, "on_each_pair's_order": {"agree": 1, "disagree": 0}, "mean_difference": -0.035, "mean_absolute_difference_as_percent_of_the_mean_size": 1.7, "mean_absolute_difference_in_changes_between_members_as_percent_of_their_mean_size": 17.5}, "RPBE against r²SCAN+rVV10": {"on_each_member's_sign": {"agree": 3, "disagree": 0}, "on_each_pair's_order": {"agree": 3, "disagree": 0}, "mean_difference": 0.0433, "mean_absolute_difference_as_percent_of_the_mean_size": 2.0, "mean_absolute_difference_in_changes_between_members_as_percent_of_their_mean_size": 2.9}}}, {"quantity": "the segregation energy from a deep layer to the lowest site in the second outermost layer of the atoms that it replaces, with any cover left in place, in eV", "methods_and_checks": ["Plane-wave PAW DFT on slabs in the DFT code, with no zero-point terms. The structures were relaxed with r²SCAN+rVV10, and any other method is a single point on those. This sort of step missed our check against measurements. Against 6 measured segregation enthalpies on Si(001) and Ge(001), r²SCAN+rVV10 was off by 0.29 eV on average (53% of their mean size), and too low in 4. On the same structures the error was 0.30 eV (53%) in HSE06-D3(BJ), 0.26 eV (47%) in rev-vdW-DF2, 0.28 eV (51%) in RPBE. Of 9 differences over 0.3 eV between those cases, r²SCAN+rVV10 had the right sign in 8, and was off by 0.39 eV (72%) on average. The references are all one laboratory's, from growth that may not have reached equilibrium, and no compound was checked. RPBE has no dispersion term, so can put a state that dispersion binds, as it does a large adsorbed molecule, far too high. The methods' agreement is therefore also counted without it. "], "members": [{"member": "AlN", "r²SCAN+rVV10": -0.51, "HSE06-D3(BJ)": -0.54, "rev-vdW-DF2": -0.53, "RPBE": -0.53, "ωB97M-V": -0.49}, {"member": "GaN", "r²SCAN+rVV10": -0.57, "HSE06-D3(BJ)": -0.63, "rev-vdW-DF2": -0.58, "RPBE": -0.59, "ωB97M-V": -0.59}, {"member": "InN", "r²SCAN+rVV10": -1.01, "HSE06-D3(BJ)": -1.05, "rev-vdW-DF2": -0.98, "RPBE": -1.01}], "agreement": {"margin": 0.03, "all methods but RPBE": {"on_each_member's_sign": {"agree": 3, "disagree": 0}, "on_each_pair's_order": {"agree": 3, "disagree": 0}}, "all methods": {"on_each_member's_sign": {"agree": 3, "disagree": 0}, "on_each_pair's_order": {"agree": 3, "disagree": 0}}, "HSE06-D3(BJ) against r²SCAN+rVV10": {"on_each_member's_sign": {"agree": 3, "disagree": 0}, "on_each_pair's_order": {"agree": 3, "disagree": 0}, "mean_difference": -0.0433, "mean_absolute_difference_as_percent_of_the_mean_size": 6.2, "mean_absolute_difference_in_changes_between_members_as_percent_of_their_mean_size": 6.0}, "rev-vdW-DF2 against r²SCAN+rVV10": {"on_each_member's_sign": {"agree": 3, "disagree": 0}, "on_each_pair's_order": {"agree": 3, "disagree": 0}, "mean_difference": 0.0, "mean_absolute_difference_as_percent_of_the_mean_size": 2.9, "mean_absolute_difference_in_changes_between_members_as_percent_of_their_mean_size": 10.0}, "ωB97M-V against r²SCAN+rVV10": {"on_each_member's_sign": {"agree": 2, "disagree": 0}, "on_each_pair's_order": {"agree": 1, "disagree": 0}, "mean_difference": 0.0, "mean_absolute_difference_as_percent_of_the_mean_size": 3.7, "mean_absolute_difference_in_changes_between_members_as_percent_of_their_mean_size": 66.7}, "RPBE against r²SCAN+rVV10": {"on_each_member's_sign": {"agree": 3, "disagree": 0}, "on_each_pair's_order": {"agree": 3, "disagree": 0}, "mean_difference": -0.0133, "mean_absolute_difference_as_percent_of_the_mean_size": 1.9, "mean_absolute_difference_in_changes_between_members_as_percent_of_their_mean_size": 4.0}}}]}